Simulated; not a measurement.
{"formula": "Al2SiO4F2", "space_group": "Pnma", "property": "lattice thermal conductivity", "of": {"temperature_K": 600}, "method": {"name": "the phonons' Boltzmann equation with three-phonon, four-phonon and isotope scattering, and wave-like tunnelling between branches, on forces from r²SCAN", "program": "The DFT code, phono3py 4.13 and FourPhonon 1.3, with our own scripts for the force constants", "known_error": "In our test of r²SCAN near 300 K on 44 crystals that are bonded in three dimensions, it lay typically 13% above single crystals' measured values and 50% above polycrystals', and one in ten was off by a factor of 2."}, "notes": ["The crystal is taken as perfectly ordered, and any mixing of its elements on one kind of site, as in a solid solution, would usually lower the conductivity, and greatly if their masses differ widely.", "The conductivity is a mean over directions, for the perfect lattice as it is at 0 K, whether or not that survives to this temperature.", "The force constants were fitted to the forces in 40 randomly displaced supercells, with Born charges found by perturbation theory with r²SCAN.", "The strongest bonds set the cubic forces' share, which says little of a loosely held atom.", "The carriers' medians are weighted by the heat that each mode carries, and that of the free path needn't be the product of the other two. These medians follow whichever modes still carry the heat, so more scattering can raise them.", "Branches are counted from the lowest at each wavevector.", "The phonons' mesh has 175 wavevectors, and a listed mode's share of the heat is that of all its equivalent wavevectors together. The modes nearest Γ also stand for the longer waves that the mesh misses, so their shares, and those of the lowest frequencies, depend on the mesh.", "Tunnelling between branches is in the conductivity, and is left out of the shares of the heat and of the medians.", "The grains' walls are taken to scatter every phonon. The values by axis within one grain have the bulk crystal's tunnelling.", "An element's sites are numbered in the order in which the structure lists them.", "Wavevectors q are in the reciprocal axes of the conventional cell.", "The remaining notes are on the crystal's structure and ground state.", "The gap in r²SCAN is typically 20 to 30% too narrow, by our tests."], "structure": {"cell": {"a": 8.796, "b": 8.392, "c": 4.652}, "sites": [["Al", "8d", 0.1306, 0.0829, 0.0966], ["Si", "4c", 0.4402, 0.25, 0.8976], ["O", "4c", 0.0317, 0.25, 0.296], ["O", "4c", 0.2559, 0.25, 0.9578], ["O", "8d", 0.0108, 0.5922, 0.2107], ["F", "8d", 0.2476, 0.5569, 0.9023]], "relaxed_in": "r²SCAN", "starting_structure": "a measured one from the Crystallography Open Database"}, "values": {"conductivity_W_per_m_K": 11, "conductivity_by_axis_W_per_m_K": {"a": 12, "b": 10, "c": 11}, "isotopically_pure_conductivity_W_per_m_K": 11, "conductivity_in_100_nm_grains_W_per_m_K": 8.0, "conductivity_by_axis_within_one_100_nm_grain_W_per_m_K": {"a": 8.1, "b": 7.7, "c": 8.1}, "frequency_below_which_heat_is_carried_in_100_nm_grains_cm-1": {"50%": 134, "90%": 394}, "percent_of_heat_by_the_lowest_three_branches_in_100_nm_grains": 57, "lattice_thermal_diffusivity_mm2_per_s": 2.9, "isochoric_heat_capacity_MJ_per_m3_K": 3.79, "heat_carriers": {"median_free_path_nm": 30, "median_speed_km_per_s": 5.0, "median_lifetime_ps": 5.7, "percent_of_heat_capacity_that_carries_half_the_heat": 0.72}, "frequency_below_which_heat_is_carried_cm-1": {"50%": 115, "90%": 324}, "percent_of_heat_by_frequency_cm-1": {"0 to 100": 40, "100 to 150": 28, "150 to 200": 12, "200 to 250": 6, "250 to 300": 3, "300 to 350": 3, "350 to 400": 2, "400 to 450": 2, "over 450": 4}, "percent_of_heat_by_branch": {"1": 27, "2": 20, "3": 22, "4": 4, "5": 3, "6": 1, "7 to 108": 23}, "modes_that_carry_the_most_heat": [{"branch": 3, "at": "q = (1/5, 0, 0)", "equivalent_wavevectors": 2, "frequency_cm-1": 74, "speed_km_per_s": 9.6, "lifetime_ps": 24, "percent_of_heat": 4.9}, {"branch": 1, "at": "q = (1/5, 0, 1/7)", "equivalent_wavevectors": 4, "frequency_cm-1": 66, "speed_km_per_s": 5.0, "lifetime_ps": 26, "percent_of_heat": 3.3}, {"branch": 3, "at": "q = (0, 0, 1/7)", "equivalent_wavevectors": 2, "frequency_cm-1": 88, "speed_km_per_s": 8.2, "lifetime_ps": 13, "percent_of_heat": 2.8}, {"branch": 1, "at": "q = (1/5, 1/5, 0)", "equivalent_wavevectors": 4, "frequency_cm-1": 64, "speed_km_per_s": 5.7, "lifetime_ps": 20, "percent_of_heat": 2.7}, {"branch": 1, "at": "q = (1/5, 1/5, 1/7)", "equivalent_wavevectors": 8, "frequency_cm-1": 77, "speed_km_per_s": 5.0, "lifetime_ps": 12, "percent_of_heat": 2.5}, {"branch": 3, "at": "q = (0, 1/5, 0)", "equivalent_wavevectors": 2, "frequency_cm-1": 72, "speed_km_per_s": 8.7, "lifetime_ps": 14, "percent_of_heat": 2.5}, {"branch": 3, "at": "q = (1/5, 1/5, 0)", "equivalent_wavevectors": 4, "frequency_cm-1": 100, "speed_km_per_s": 8.7, "lifetime_ps": 7.5, "percent_of_heat": 2.3}, {"branch": 2, "at": "q = (1/5, 1/5, 1/7)", "equivalent_wavevectors": 8, "frequency_cm-1": 88, "speed_km_per_s": 5.6, "lifetime_ps": 8.3, "percent_of_heat": 2.2}], "heat_capacity_weighted_anharmonic_linewidth_percent_of_frequency": 1.6, "cubic_forces_at_classical_thermal_displacements_percent_of_harmonic": 17, "four_phonon_percent_of_heat_carrying_phonons_scattering": 5, "tunnelling_percent_of_conductivity": 12}, "ground_state": {"method": "r²SCAN", "program": "dft", "energy_above_hull_meV_per_atom": 0, "magnetic_order": "none"}, "notes_on_the_results": {"notes": ["The conductivity would be 5% higher without four-phonon scattering, and unchanged in the relaxation-time approximation.", "Our own correction for the longest sound waves, which phono3py's mesh samples poorly, gives 14% of the conductivity.", "Tunnelling isn't calculated again for the mean values without four-phonon scattering, with one isotope of each element and in grains, but is held at 1.3 W/(m K).", "By the fitted force constants, the lowest optical mode at Γ is 154 cm⁻¹, with 81% of its kinetic energy on F and 11% on Al; and the lowest mode of the waves that double the cell, at q = (1/2, 0, 0), is 104 cm⁻¹, moving the atoms mostly along b, with 34% of its kinetic energy on O (17% on O3), 30% on Al, 22% on F and 14% on Si.", "A separate calculation of its harmonic spectrum, by frozen waves, found no imaginary mode at its own wavevectors."]}, "run_times": {"this_property": ["Drawing of randomly displaced supercells: 4 s on 4 vCPUs (AMD EPYC).", "r²SCAN single point, 44 runs: from 10 s (180 atoms, 1 k-point) to 58 s (180 atoms, 2×2×2 k-mesh) on 16 vCPUs (AMD EPYC), summing to 13 min.", "r²SCAN DFPT permittivity and Born charges with their ground state (36 atoms, 45 k-points, further k-points of its own for the field's response): 21 s on 16 vCPUs (AMD EPYC).", "phono3py and FourPhonon, phonon Boltzmann transport with three-phonon scattering and randomly sampled four-phonon processes, after a fit of force constants to given forces (36 atoms, 175 three-phonon q-points): 5.7 min on 16 vCPUs (Intel Xeon).", "Together these used 5.1 vCPU-hours."]}}